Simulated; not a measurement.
{"formula": "Al6Ge5", "space_group": "R-3c", "property": "core-level shift in X-ray photoemission", "of": {"line": "Ge 3d", "reference": "germanium, in space group 227"}, "method": {"name": "r²SCAN without spin–orbit coupling, with a core electron taken out of one atom in a supercell of 44 atoms, and the valence electrons relaxed (ΔSCF). Our own script subtracts the reference crystal's result", "program": "VASP 6.6.1, with our DFT code and pydefect 0.10.1 for a charged supercell's images", "known_error": "In our tests on 31 lines of mostly covalent crystals with a gap and no oxygen or halogen, it missed the measured shifts by 0.3 eV on average, usually too high, and by about 0.9 in diamond, AlN and ZnS, while in ionic oxides most shifts were about 1 eV too high."}, "notes": ["The hole leaves the supercell charged. The screening part includes a correction of +0.08 eV for its periodic images, with the electrons' permittivity of 26.1 to 29.7 that our DFT code gives in r²SCAN.", "Counted from the valence band's top, as the known error's measurements of such crystals are too, a shift tells as much of that top as of the atom's charge. Counted from the Fermi level, as most spectra are, the line would lie higher by up to that top's real distance from the conduction band. The top is r²SCAN's, whose error differs between kinds of state, so a small shift between two crystals with unlike tops may be the functional's.", "The reference is counted from its valence band's top, so the shift is higher than it would be from its Fermi level, by up to its gap. The reference's hole is corrected for its periodic images, and that is subtracted with it.", "The sites of Ge are numbered as the structure lists them, and a value without a site is the mean over its atoms.", "A positive shift is a higher binding energy than the reference's. The initial-state part is from the level's depth in the ground state, and the screening part is positive where the hole is screened less well than in the reference. Satellites, vibrations and surfaces are left out.", "The level's depth is from the crystal's own cell, and the screening part from two runs of the supercell with the same settings, with the hole and without. There the hole's atom is a species of its own, and the others may have softer PAW files.", "The reference was calculated at its measured structure."], "structure": {"cell": {"a": 11.455, "c": 11.666}, "sites": [["Al", "36f", 0.0763, 0.2389, 0.4091], ["Ge", "12c", 0, 0, 0.1436], ["Ge", "18e", 0.35, 0, 0.25]], "relaxed_in": "r²SCAN", "starting_structure": "a calculated one from the Materials Project"}, "values": {"binding_energy_from_the_valence_band_top_eV": 28.47, "binding_energy_shift_eV": -0.89, "initial_state_part_eV": -0.78, "screening_part_eV": -0.11, "binding_energy_from_the_valence_band_top_by_site_eV": {"Ge1": 28.28, "Ge2": 28.6}, "binding_energy_shift_by_site_eV": {"Ge1": -1.08, "Ge2": -0.76}, "initial_state_part_by_site_eV": {"Ge1": -0.94, "Ge2": -0.67}, "screening_part_by_site_eV": {"Ge1": -0.14, "Ge2": -0.09}, "counted_from": "the valence band's top", "reference_counted_from": "the valence band's top"}, "ground_state": {"method": "r²SCAN", "program": "our DFT code", "energy_above_hull_meV_per_atom": 47, "magnetic_order": "none"}, "notes_on_the_results": {"notes": ["The remaining notes are on the crystal's structure and ground state.", "At its size, the gap in r²SCAN is typically 20 to 40% too narrow, by our tests, and can be under half the real one."]}, "run_times": {"this_property": ["Our DFT code, r²SCAN DFPT permittivity and Born charges with their ground state (22 atoms, 108 k-points, 384-point k-mesh for the field's response in a reduced basis): 8.0 min on 16 vCPUs (Intel Xeon).", "Our DFT code, r²SCAN DFPT permittivity and Born charges with their ground state (2 atoms, 9×9×9 k-mesh, 12×12×12 non-uniform k-mesh for the field's response in a reduced basis): 34 s on 4 vCPUs (Intel Xeon).", "pydefect, image-charge correction, 2 runs: 1 to 2 s each on 4 vCPUs (AMD EPYC).", "Its runs, timed or not, include those on its reference."]}}